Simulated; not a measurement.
{"formula": "MgCo2(PO4)2", "space_group": "P2_1/c", "property": "electric field gradients and quadrupole couplings", "method": {"name": "r²SCAN+U (U = 2.3 eV on Co)", "program": "dft", "known_error": "In our tests on 74 crystals, none a known magnet or with a U, 83 quadrupole couplings lay typically 10% from the measured ones, but small ones can be far off, and in four salts with nearly degenerate d orbitals Fe's Mössbauer splittings were mostly 1.6 to 3 times too large."}, "notes": ["The gradients are for atoms at rest. Vzz is the tensor's principal value of largest size. A coupling is the size of eQVzz/h, for the isotope's tabulated quadrupole moment Q (Stone, IAEA, INDC(NDS)-0833, 2021). A site's number counts its element's sites in the structure's order.", "The gradients are those of the magnetic state, whose order, uneven filling of the orbitals or slight distortion can give a site a gradient or an asymmetry that the structure's symmetry forbids. Where it makes a site's atoms differ, the largest is given. An NQR line leaves out the hyperfine field of that order, which would split it.", "The remaining notes are on the crystal's structure and ground state.", "In our tests on oxides, the gap in r²SCAN with a U missed measured ones by 0.5 eV on average, and was about as often too wide as too narrow.", "r²SCAN+U can choose the wrong magnetic order, or give one to a crystal that really has none."], "caution": "The crystal's structure or ground state is in some doubt; see the notes after the results.", "structure": {"cell": {"a": 5.08, "b": 8.299, "c": 8.801, "beta": 120.46}, "sites": [["Mg", "2a", 0, 0, 0], ["Co", "4e", 0.0242, 0.1405, 0.6163], ["P", "4e", 0.3394, 0.6941, 0.3012], ["O", "4e", 0.1909, 0.6369, 0.7415], ["O", "4e", 0.196, 0.5791, 0.141], ["O", "4e", 0.2608, 0.6388, 0.4394], ["O", "4e", 0.3139, 0.1948, 0.1221]], "relaxed_in": "r²SCAN+U (U = 2.3 eV on Co)", "starting_structure": "a calculated one from the Materials Project"}, "values": {"sites": {"Mg": {"Vzz_1e21_V_per_m2": -1.38, "asymmetry": 0.19, "isotope": "25Mg", "quadrupole_coupling_size_MHz": 6.65, "highest_NQR_line_MHz": 1.98}, "Co": {"Vzz_1e21_V_per_m2": -6.71, "asymmetry": 0.32, "Vzz_axis": "at 20° to its shortest bond (to O)", "isotope": "59Co", "quadrupole_coupling_size_MHz": 68.1, "highest_NQR_line_MHz": 14.4}, "P": {"Vzz_1e21_V_per_m2": -1.05, "asymmetry": 0.58}, "O1": {"Vzz_1e21_V_per_m2": 8.23, "asymmetry": 0.64, "isotope": "17O", "quadrupole_coupling_size_MHz": 5.1, "highest_NQR_line_MHz": 1.43}, "O2": {"Vzz_1e21_V_per_m2": 8.64, "asymmetry": 0.76, "isotope": "17O", "quadrupole_coupling_size_MHz": 5.35, "highest_NQR_line_MHz": 1.47}, "O3": {"Vzz_1e21_V_per_m2": 8.29, "asymmetry": 0.4, "isotope": "17O", "quadrupole_coupling_size_MHz": 5.13, "highest_NQR_line_MHz": 1.49}, "O4": {"Vzz_1e21_V_per_m2": 9.15, "asymmetry": 0.57, "isotope": "17O", "quadrupole_coupling_size_MHz": 5.66, "highest_NQR_line_MHz": 1.61}}}, "ground_state": {"method": "r²SCAN+U", "program": "dft", "energy_above_hull_meV_per_atom": 0, "magnetic_order": "antiferromagnetic"}, "notes_on_the_results": {"notes": ["By Löwdin's projections, Co's d orbitals hold 7.23 electrons, and dxy + dx²−y² − (dxz + dyz)/2 − dz² is −0.24, with z along the axis of Vzz. These counts move charge from anions to cations, so they compare only between sites with like neighbours, and to about 0.03 electron. A positive imbalance makes Vzz more positive, but uneven p orbitals, which aren't counted, often outweigh it.", "The remaining notes are on the crystal's structure and ground state.", "The electrons with a U may settle in several states, and this is the lowest that a search found in this cell."]}, "run_times": {"this_property": ["r²SCAN+U single point with electric field gradients (52 atoms, 72 k-points, spin-polarised): 67 s on 16 vCPUs (AMD EPYC).", "r²SCAN+U single point (52 atoms, 72 k-points, spin-polarised): 82 s on 16 vCPUs (AMD EPYC).", "Together these used 40 vCPU-minutes."]}}